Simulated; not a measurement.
{"formula": "CaSc4Pt5", "space_group": "P4/mmm", "property": "optical response and colour of a metal", "method": {"name": "r²SCAN", "program": "dft", "known_error": "In our tests on 21 metals, its reflectance near 633 nm missed the measured one by 4 percentage points in the median, but by 19 to 28 in copper, TiN and AuAl₂, and in an earlier test by 38 in VN."}, "notes": ["The spectrum is that of independent particles, without local fields or spin–orbit coupling. The free electrons' damping isn't calculated, but taken as 0.1 eV. The transitions between bands are smeared by 0.1 eV, and their lifetimes, which would smooth peaks and dips, are left out.", "A reflectance is a flat surface's at normal incidence, and the colour is that of its mirror reflection in daylight. They and ε are means over polarisations. The film is free-standing and has that mean ε, and the sunlight is AM1.5G. The sphere is far smaller than the wavelength, and a value for a range is a mean over photon energy. The dip is the lowest clear local minimum from 390 to 750 nm, and its place is only rough.", "The lowest plasmon is taken as the first energy at which ε₁ rises through zero with an ε₂ under 2, or under 5 if that zero is sharp. The strongest peak of energy loss can lie far higher."], "values": {"unscreened_plasma_energy_of_free_electrons_eV": 5.82, "least_unscreened_plasma_energy_over_polarisations_eV": 4.1, "polarisation_of_plasmon_and_onset": "across c", "lowest_plasmon_eV": 2.85, "interband_onset_eV": null, "width_of_clear_window_above_plasmon_eV": 0.0, "reflectance_percent": {"450 nm": 33, "550 nm": 57, "633 nm": 65, "650 nm": 66}, "permittivity_at_633_nm": {"ε1": -8.1, "ε2": 8.8}, "dip_in_reflectance": {"wavelength_nm": 410, "reflectance_percent": 18}, "interband_ε2": {"0.5 eV": 51, "0.75 eV": 43, "1 eV": 24, "1.25 eV": 19, "1.5 eV": 11, "2 eV": 8.1, "3 eV": 3.3, "5 eV": 15}, "plasmonic_quality_−ε1/ε2_at_633_nm": 0.92, "colour_CIELAB": {"L*": 80, "a*": -1, "b*": 25, "C*": 25}, "sunlight_absorbed_by_an_opaque_piece_percent": 33, "daylight_through_a_10_nm_film_percent": 49, "width_of_hyperbolic_range_eV": 0.0, "absorption_of_a_small_sphere_in_water_um2_per_um3": {"400 to 700 nm": 35, "700 to 1350 nm": 4.5}, "mean_interband_ε2_from_800_to_2500_nm": 29}, "structure": {"cell": {"a": 3.31, "c": 16.792}, "sites": [["Ca", "1a", 0, 0, 0], ["Sc", "2g", 0, 0, 0.2089], ["Sc", "2g", 0, 0, 0.4036], ["Pt", "1d", 0.5, 0.5, 0.5], ["Pt", "2h", 0.5, 0.5, 0.1237], ["Pt", "2h", 0.5, 0.5, 0.3114]], "relaxed_in": "r²SCAN", "starting_structure": "a calculated one from the Open Quantum Materials Database"}, "ground_state": {"method": "r²SCAN", "program": "dft", "energy_above_hull_meV_per_atom": 1, "magnetic_order": "none"}, "notes_on_the_results": {"notes": ["The free electrons' plasma energy is 5.82 eV (6.5 across c and 4.1 along c). The plasmon is given for light polarised across c, where the crystal conducts best. With the transitions between bands, the lowest plasmon lies at 2.85 eV, where that polarisation's ε₁ rises through zero and ε₂, with the free electrons' part, is 3.1. With such a loss a zero counts only if its width is under a fifth of its energy, and this one's width is 0.55 eV. By axis, the lowest plasmons are: 2.85 eV across c and none under 8 eV (a zero at 0.50 eV is too damped) along c.", "Up to 8 eV, the mean ε₂ of the transitions between bands has a local peak of 15 at 5.0 eV. For light polarised across c, the ε₂ of the transitions between bands is already over 1 at 0.3 eV, the lowest energy that is looked at, so no onset is given. It is over 1 at the plasmon, so no clear window, in which it would stay under 1, opens there.", "At 633 nm, depending on the polarisation, it reflects 66% across c and 63% along c, a contrast of 3 points.", "Between 0.5 and 5 eV, a small sphere of it in water absorbs with its most prominent peak at 2.68 eV, where its cross-section for each volume is 58 μm² per μm³ and ε is −2.1 + 3.9i for the polarisation that absorbs most. The sphere's plasmon needs ε₁ near −3.5 and a small ε₂.", "From 4.98 eV to 5.14 eV, ε₁ is negative for one polarisation and positive for another, and that is the widest of several such stretches. But to count as hyperbolic it has to be larger in size than ε₂ in both, and no such range is 0.05 eV wide. Within that stretch it comes nearest at 5.09 eV, where ε is −1.1 + 14i across c and 1.1 + 15i along c."]}, "run_times": {"this_property": ["r²SCAN single point with independent-particle optics (10 atoms, 324 k-points, 162-point k-mesh for the optics, 180 bands, k·p interpolation between the k-points): 1.9 min on 4 vCPUs (AMD EPYC)."]}}